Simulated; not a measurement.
{"formula": "Ti4NbN5", "space_group": "C2/m", "property": "plasma frequency and Fermi velocity", "method": {"name": "r²SCAN", "program": "The DFT code and BoltzTraP2 26.3.1", "known_error": "In our tests on 28 metals, its plasma frequencies missed the measured ones by 13% in the median and were mostly too high, most of all in the magnets Fe and FeSn, at 1.7 and 2.6 times the measured."}, "notes": ["BoltzTraP2 interpolated the bands from 1528 irreducible k-points. The sums over the Fermi surface are at 300 K, without spin–orbit coupling. The plasma frequency is Drude's, unscreened. All electrons are taken to have one mean free path λ, which isn't calculated. Correlations that make electrons heavier are left out."], "values": {"plasma_frequency_eV": 6.6, "rms_fermi_velocity_1e5_m_per_s": 6.29, "resistivity_times_mean_free_path_1e-16_ohm_m2": 7.54, "lowest_plasma_frequency_eV": 5.98, "highest_plasma_frequency_eV": 6.88, "resistivity_times_mean_free_path_along_best_axis_1e-16_ohm_m2": 6.96, "resistivity_times_mean_free_path_along_worst_axis_1e-16_ohm_m2": 8.79}, "structure": {"cell": {"a": 10.027, "b": 3.013, "c": 7.416, "beta": 119.63}, "sites": [["Ti", "4i", 0.2017, 0, 0.7991], ["Ti", "4i", 0.3998, 0, 0.5993], ["Nb", "2a", 0, 0, 0], ["N", "2c", 0, 0, 0.5], ["N", "4i", 0.2037, 0, 0.3063], ["N", "4i", 0.3955, 0, 0.1059]], "relaxed_in": "r²SCAN", "starting_structure": "a calculated one from the Alexandria database"}, "ground_state": {"method": "r²SCAN", "program": "dft", "energy_above_hull_meV_per_atom": 42, "magnetic_order": "none"}, "notes_on_the_results": {"notes": ["The plasma frequency is 5.98 eV at 2° from [10−1] and 6.88 across that direction, with a root mean square of 6.60. On their own k-mesh, these sums have 0.41 states per eV and atom at the Fermi level.", "The resistivity times λ is 6.96 × 10⁻¹⁶ Ω m² along b, 7.11 at 21° from the normal to the ab plane and 8.79 at 4° from [10−1], with a harmonic mean of 7.54."]}, "run_times": {"this_property": ["r²SCAN single point with band energies, 5 runs (10 atoms, 480 k-points): from 8 s (bands at 198 k-points) to 14 s (bands at 1,528 k-points) on 16 vCPUs (AMD EPYC), summing to 58 s.", "BoltzTraP2, band interpolation and Boltzmann transport, 3 runs (10 atoms, 7 bands): from 14 s (198 irreducible k-points) to 21 s (1,528 irreducible k-points) on 4 vCPUs (AMD EPYC), summing to 50 s.", "Together these used 19 vCPU-minutes."]}}